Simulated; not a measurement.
{"formula": "CuAuZn5", "space_group": "Imma", "property": "electric field gradients and quadrupole couplings", "method": {"name": "r²SCAN", "program": "dft", "known_error": "These runs use's own PAW data, which differ from the ground state's."}, "notes": ["The gradients are for atoms at rest. Vzz is the tensor's principal value of largest size. A coupling is the size of eQVzz/h, for the isotope's tabulated quadrupole moment Q (Stone, IAEA, INDC(NDS)-0833, 2021). A site's number counts its element's sites in the structure's order.", "Spin–orbit coupling is left out, which can move the gradients at and beside Au. In our tests it moved some heavy elements' by next to nothing, and Bi's in Bi₂Se₃ by over half."], "caution": "Some of these results are doubtful; see the notes after them.", "values": {"sites": {"Cu": {"Vzz_1e21_V_per_m2": 1.15, "asymmetry": 0.09, "isotope": "63Cu", "quadrupole_coupling_size_MHz": 6.13, "highest_NQR_line_MHz": 3.07}, "Au": {"Vzz_1e21_V_per_m2": -11.6, "asymmetry": 0.12, "Vzz_axis": "along c (towards a neighbouring Zn)", "isotope": "197Au", "quadrupole_coupling_size_MHz": 153, "highest_NQR_line_MHz": 76.9}, "Zn1": {"Vzz_1e21_V_per_m2": -4.7, "asymmetry": 0.83, "isotope": "67Zn", "quadrupole_coupling_size_MHz": 13.9, "highest_NQR_line_MHz": 3.77}, "Zn2": {"Vzz_1e21_V_per_m2": 6.78, "asymmetry": 0.68, "isotope": "67Zn", "quadrupole_coupling_size_MHz": 20.0, "highest_NQR_line_MHz": 5.58}, "Zn3": {"Vzz_1e21_V_per_m2": 1.83, "asymmetry": 0.11, "isotope": "67Zn", "quadrupole_coupling_size_MHz": 5.41, "highest_NQR_line_MHz": 1.62}}}, "structure": {"cell": {"a": 7.722, "b": 8.094, "c": 6.67}, "sites": [["Cu", "4a", 0, 0, 0], ["Au", "4e", 0, 0.25, 0.3092], ["Zn", "4e", 0, 0.25, 0.6964], ["Zn", "8g", 0.25, 0.005, 0.25], ["Zn", "8i", 0.2054, 0.25, 0.9899]], "relaxed_in": "r²SCAN", "starting_structure": "a calculated one from the Alexandria database"}, "ground_state": {"method": "r²SCAN", "program": "dft", "energy_above_hull_meV_per_atom": 50, "magnetic_order": "none"}, "notes_on_the_results": {"notes": ["At Au, a coarser mesh of k-points changes the gradient by 7%.", "By Löwdin's projections in the DFT code, Au's d orbitals hold 9.78 electrons, and dxy + dx²−y² − (dxz + dyz)/2 − dz² is +0.02, with z along the axis of Vzz. These counts move charge from anions to cations, so they compare only between sites with like neighbours, and to about 0.03 electron. A positive imbalance makes Vzz more positive, but uneven p orbitals, which aren't counted, often outweigh it.", "The gradient at Au is less sure than the known error says. Those of linear gold(I) were 11 to 38% too small, and those of square-planar gold(III) up to 1.9 mm/s off, most of all where the measured one is near zero.", "At Cu, Zn1, Zn2 and Zn3, a coarser mesh of k-points may change the gradient by up to a quarter, or by 0.04 × 10²¹ V/m² where it is small.", "Where the asymmetry is near 1, Vzz's sign and axis say little."]}, "run_times": {"this_property": ["r²SCAN single point with electric field gradients (14 atoms, 10×10×10 k-mesh): 53 s on 4 vCPUs (Intel Xeon).", "r²SCAN single point with electric field gradients on a coarser k-mesh as a check (14 atoms, 500 k-points): 49 s on 4 vCPUs (Intel Xeon).", "r²SCAN single point (14 atoms, 500 k-points): 23 s on 16 vCPUs (Intel Xeon).", "Together these used 13 vCPU-minutes."]}}